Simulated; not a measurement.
{"formula": "Ca2RhH5", "space_group": "I4mm", "property": "band gap", "method": {"name": "HSE06, without phonons or spin–orbit coupling, but for the values that name the coupling", "program": "dft", "known_error": "In our tests on 13 compounds of Ru, Rh or Os without moments, to which it gave under 2.3 eV, HSE06's gap was always wider than the measured one, by 0.35 eV on average."}, "notes": ["Coordinates of k are in the reciprocal axes of the conventional cell."], "values": {"band_gap_eV": 1.45, "gap_type": "direct", "valence_top_at": "zone-boundary point k = (0.5, 0.5, 0)", "conduction_bottom_at": "zone-boundary point k = (0.5, 0.5, 0)", "least_direct_gap_eV": 1.45, "band_gap_with_spin_orbit_eV": 1.45}, "structure": {"cell": {"a": 5.036, "c": 7.345}, "sites": [["Ca", "4b", 0, 0.5, 0], ["Rh", "2a", 0, 0, 0.2426], ["H", "2a", 0, 0, 0.0021], ["H", "8c", 0.2332, 0.2332, 0.257]], "relaxed_in": "r²SCAN", "starting_structure": "a calculated one, made by putting other elements into a structure from the Materials Project or the Crystallography Open Database and relaxing it with the learned potential PET-OMat"}, "ground_state": {"method": "r²SCAN", "program": "dft", "energy_above_hull_meV_per_atom": 0, "band_gap_eV": 0.88, "magnetic_order": "none"}, "notes_on_the_results": {"notes": ["Spin–orbit coupling doesn't change the gap in r²SCAN on this structure, and so is taken not to change HSE06's."]}, "run_times": {"this_property": ["HSE06 single point with band energies (8 atoms, 6×6×6 k-mesh, bands at 1 k-point): 12 s on 16 vCPUs (AMD EPYC).", "r²SCAN+SOC single point with band energies (8 atoms, 200 k-points, with a search for the band edges over many further k-points): 13 s on 16 vCPUs (AMD EPYC).", "Together these used 6.7 vCPU-minutes.", "Of these, the runs added for a study of the band edges with spin–orbit coupling (methods run: r²SCAN+SOC) used 3.5 vCPU-minutes.", "A calculation may also rest on runs that weren't added for it."]}}